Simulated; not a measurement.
{"subject": "A step of wet etching: the Ge–Si bond of Ge(SiH₃)(OH)₂–SiH₃, attacked in water by H₂F₃⁻, with 3 further water molecules", "context": "The cluster is a free molecule that stands for one site of SiGe, with no lattice to hold it. The etchant is met in concentrated HF. Clusters and etchants are crossed systematically, so this needn't be a workable etch, and one step's rate isn't a film's etch rate.", "cluster_smiles": "[OH][Ge:1]([OH])([SiH3])[SiH3:2]", "etchant_smiles": "[F-:3].F.F", "numbered_atoms": "1 is the centre, 2 leaves it, and 3 or an atom like it attacks. Protons on N, O, S and halogens are free to move, so the names are of the starting forms.", "total_charge": -1, "method": {"search": "A learned potential (OrbMol-v2), with a correction for the solvent that we fitted to DFT, searched at random for the complexes, intermediates and saddles, with protons passing directly or by way of the other molecules. It kept only paths on which the named etchant breaks the named bond, though a water may bind the centre too, and which leave the cluster's other bonds whole. So an attack by another of the molecules, on another bond or on a capping group may be faster. Most of that search ran on a quicker network that we taught to copy the potential, which then refined the lowest. All structures are closed shells, so no path by way of radicals, or of the solid's own electrons and holes, was searched.", "structures_and_vibrations": "B3LYP-D4 in PySCF, in a C-PCM continuum of water with SMD's radii (but at least 2 Å for metals), then converged the lowest candidates, followed each saddle downhill to both its ends by relaxations in short steps, and gave the vibrations, by differences of its forces. Its basis is def2-SVP on H to F, and def2-TZVP on heavier atoms without the main groups' f functions, with diffuse functions on N, chalcogens and halogens. Every structure, vibration and energy here is from DFT or beyond. ", "energies": "Final energies are single points by PySCF, in the def2-TZVPD basis with density fitting, in SMD's continuum of water at 25 °C, with SMD18's radii for Br and I and at least 2 Å for each metal. Elements past Kr have def2's scalar-relativistic core potentials, and there is no other relativity, no spin–orbit coupling and no counterpoise correction. The second continuum is C-PCM, with 1.2 times the van der Waals radii (1.32 Å for H, and at least 2.4 Å for metals) and no surface tensions. The values in a vacuum are on the same structures. There most ions with two or more negative charges don't bind their last electrons, which only the basis holds in. CCSD(T) is a composite estimate of its basis limit in a vacuum, with ωB97M-V's solvation energy added: Hartree–Fock in quadruple zeta, MP2's correlation extrapolated from triple and quadruple zeta (both by PySCF), and Psi4's DLPNO-CCSD(T) less its local MP2 in triple zeta, with its normal cut-offs, but for a tight one on pairs and looser ones on triples. The bases are jun-cc-pV(n+d)Z for H, B to F and Al to Cl, cc-pwCVnZ for the d block, and aug-cc-pwCVnZ less its highest diffuse shell for the heavier p block, with core potentials from Cu on. The d block's outer cores and the heavier p block's d shells are correlated, and other cores are frozen. On 14 small reactions of ours, the local approximation was 0.014 eV (0.6% of their mean size) from canonical CCSD(T) on average, and at most 0.04 eV (3%), and bound every complex a little too weakly.", "charges_and_bond_orders": "Charges, Wiberg's bond orders (both in intrinsic atomic orbitals) and frontier levels are ωB97M-V's in SMD. Atoms are numbered by their lines in that point's own structure, and angles are in degrees.", "free_energies": "A free energy adds to each method's energy the zero-point and thermal terms of a rigid rotor and harmonic oscillator, with Grimme's free-rotor entropy for soft modes, at 1 mol/L. Each state is the lowest arrangement that was found for it, with no symmetry number or entropy of conformers, so values are for one bond. Changes of conformer and of hydrogen bonds, the moves of protons away from an intermediate's centre or within the reactants' and products' complexes, and a metal's uptake of water are all taken to be fast.", "barriers_and_rates": "The barrier is the largest rise in free energy along the path, from the separate reactants, their complex, or any intermediate that is reached before that rise's top. B3LYP-D4, with estimated thermal terms, judges which minima off the path are so reached. But where such a minimum seemed deep enough to raise the barrier, and its way in lay within about 30 kJ/mol of that top, ωB97M-V at 25 °C settles it for all methods. Every method's barrier is along the path that is lowest by ωB97M-V, which needn't be its own lowest. Rates are Eyring's, with no tunnelling or recrossing. The continuum is that of pure water at 25 °C at every temperature, which is a rough stand-in for a hot or concentrated bath, and its own entropy is counted in the energy. Bringing molecules together costs a gas's entropy here, so a barrier from the separate reactants probably grows too fast with temperature, by roughly 15 kJ/mol in 100 K, and these rates give no reliable activation energy."}, "known_errors": "These calculations missed their check against measurements, in every method. On 31 measured rates of molecules in water, ωB97M-V's barriers are 13 kJ/mol (17%) off on average, which is over a hundredfold in rate. It orders 49 of 53 clearly different pairs of molecules' rates rightly, but its differences are about as far off as the measured ones are large. Against 19 etch rates of Si, Ge and their compounds, each taken as one site's barrier, it's 27 kJ/mol (30%) off, and orders only 16 of 21 clear pairs rightly, so it doesn't predict selectivities. Its 22 activation energies are 30 kJ/mol (51%) too low on average. No molecule tested an oxidation, fluoride's attack on Si, or any bond of Si or Ge but Si–O, and nothing tested HfO₂, ZrO₂, a low-k film or any III–V compound but AlN. For bonds of Ge, ωB97M-V rightly makes SiGe slower than Si in TMAH, but with a barrier 40 kJ/mol (46%) too high. That of Ge in H₂O₂ is 57 (83%) too high, which wrongly makes it slower than Si there, though it really etches far faster. In our own tests, three new searches in place of the one, with an earlier and less thorough way of following them up, moved 102 barriers by 4 kJ/mol (6%) on average, 13 of them by over 10, and by at most 26. Converging and vibrating the structures again in a triple-zeta basis on every atom moved 21 smaller cases' barriers by 1.2 kJ/mol (1.4%) on average, and by at most 4. The forces leave out the grid's response. Adding it, on a finer grid, moved 34 structures' free energies by 0.3 kJ/mol on average (0.4% of a typical barrier), and by at most 3.", "separate_reactants": {"about": "The zero of every level is the cluster alone at 1 mol/L, and the etchant together with its waters at 1 mol/L, each in the continuum.", "cluster": {"centre": "Ge2", "centre's_charge": 0.85, "centre's_neighbours": [{"atoms": "Ge2–Si5", "group": "SiH₃, which leaves", "length_ang": 2.409, "bond_order": 0.93, "charge": 0.41}, {"atoms": "Ge2–O1", "group": "OH", "length_ang": 1.83, "bond_order": 0.74, "charge": -0.89, "hydrogen_bonds_accepted": 0, "angle_from_the_leaving_atom": 109}, {"atoms": "Ge2–O3", "group": "OH", "length_ang": 1.83, "bond_order": 0.74, "charge": -0.89, "hydrogen_bonds_accepted": 0, "angle_from_the_leaving_atom": 110}, {"atoms": "Ge2–Si4", "group": "SiH₃", "length_ang": 2.398, "bond_order": 0.96, "charge": 0.44, "angle_from_the_leaving_atom": 123}], "highest_filled_eV": -9.511, "lowest_empty_eV": 0.824}, "etchant_with_its_waters": {"molecules": "HF₂⁻ + HF + 3 H₂O", "highest_filled_eV": -11.493}}, "mechanism": "direct: no adduct of the new group was found to lie on the path", "lowest_path_found": [{"point": "the reactants' complex", "molecules": "GeSi₂H₈O₂ + HF₂⁻ + HF + 3 H₂O", "free_energy_at_25_C_kJ_per_mol": {"ωB97M-V": 16.8, "PBE0-D3(BJ)": 14.3, "r²SCAN-D4": 7.6, "LC-ωPBE-D3(BJ)": 20.6, "ωB97M-V in C-PCM": 19.3}, "energy_without_thermal_terms_by_ωB97M-V_kJ_per_mol": -49.3, "centre": "Ge2", "centre's_charge": 0.84, "centre's_neighbours": [{"atoms": "Ge2–Si5", "group": "SiH₃, which leaves", "length_ang": 2.405, "bond_order": 0.94, "charge": 0.42}, {"atoms": "Ge2–O1", "group": "OH", "length_ang": 1.829, "bond_order": 0.73, "charge": -0.85, "hydrogen_bonds_accepted": 1, "angle_from_the_leaving_atom": 109}, {"atoms": "Ge2–O3", "group": "OH", "length_ang": 1.826, "bond_order": 0.75, "charge": -0.86, "hydrogen_bonds_accepted": 1, "angle_from_the_leaving_atom": 104}, {"atoms": "Ge2–Si4", "group": "SiH₃", "length_ang": 2.406, "bond_order": 0.94, "charge": 0.42, "angle_from_the_leaving_atom": 122}]}, {"point": "saddle 1", "what": "Between the two ends of its descents, Ge2–F6 forms, Ge2–Si5 breaks and H20 moves from F8 to F7.", "unstable_mode_per_cm": "38i", "that_mode_mostly_changes": ["Ge2–Si5"], "free_energy_at_25_C_kJ_per_mol": {"ωB97M-V": 136.7, "PBE0-D3(BJ)": 136.9, "r²SCAN-D4": 126.6, "LC-ωPBE-D3(BJ)": 155.4, "ωB97M-V in C-PCM": 142.5}, "energy_without_thermal_terms_by_ωB97M-V_kJ_per_mol": 71.4, "centre": "Ge2", "centre's_charge": 1.33, "centre's_neighbours": [{"atoms": "Ge2–Si5", "group": "SiH₃, which leaves", "length_ang": 3.638, "bond_order": 0.08, "charge": -0.28}, {"atoms": "Ge2–O1", "group": "OH", "length_ang": 1.811, "bond_order": 0.72, "charge": -0.82, "hydrogen_bonds_accepted": 1, "angle_from_the_leaving_atom": 65}, {"atoms": "Ge2–O3", "group": "OH", "length_ang": 1.777, "bond_order": 0.83, "charge": -0.88, "hydrogen_bonds_accepted": 0, "angle_from_the_leaving_atom": 94}, {"atoms": "Ge2–Si4", "group": "SiH₃", "length_ang": 2.385, "bond_order": 0.93, "charge": 0.45, "angle_from_the_leaving_atom": 74}, {"atoms": "Ge2–F6", "group": "F", "length_ang": 1.813, "bond_order": 0.56, "charge": -0.58, "hydrogen_bonds_accepted": 1, "angle_from_the_leaving_atom": 159}], "other_changing_bonds": [{"atoms": "F7–H20", "length_ang": 1.14, "bond_order": 0.41}, {"atoms": "F8–H20", "length_ang": 1.144, "bond_order": 0.41}]}, {"point": "intermediate 1", "what": "an intermediate with the bond broken and a new group on the centre", "molecules": "GeSiH₅O₂F + HF₂⁻ + SiH₃⁻ + H₃O⁺ + 2 H₂O", "free_energy_at_25_C_kJ_per_mol": {"ωB97M-V": 133.5, "PBE0-D3(BJ)": 130.0, "r²SCAN-D4": 119.1, "LC-ωPBE-D3(BJ)": 149.6, "ωB97M-V in C-PCM": 140.1}, "energy_without_thermal_terms_by_ωB97M-V_kJ_per_mol": 70.9, "centre": "Ge2", "centre's_charge": 1.37, "centre's_neighbours": [{"atoms": "Ge2–Si5", "group": "SiH₃, which leaves", "length_ang": 4.59, "bond_order": 0, "charge": -0.27}, {"atoms": "Ge2–O1", "group": "OH", "length_ang": 1.784, "bond_order": 0.8, "charge": -0.84, "hydrogen_bonds_accepted": 1, "angle_from_the_leaving_atom": 36}, {"atoms": "Ge2–O3", "group": "OH", "length_ang": 1.795, "bond_order": 0.77, "charge": -0.85, "hydrogen_bonds_accepted": 1, "angle_from_the_leaving_atom": 81}, {"atoms": "Ge2–Si4", "group": "SiH₃", "length_ang": 2.395, "bond_order": 0.92, "charge": 0.44, "angle_from_the_leaving_atom": 149}, {"atoms": "Ge2–F6", "group": "F", "length_ang": 1.792, "bond_order": 0.6, "charge": -0.59, "hydrogen_bonds_accepted": 0, "angle_from_the_leaving_atom": 88}], "imaginary_modes_counted_as_real_per_cm": ["42i"]}, {"point": "saddle 2", "what": "Between the two ends of its descents, H12 moves from F7 to O11 and H27 moves from O11 to Si5.", "unstable_mode_per_cm": "965i", "that_mode_mostly_changes": ["O11–H27", "Si5–H27"], "free_energy_at_25_C_kJ_per_mol": {"ωB97M-V": 135.1, "PBE0-D3(BJ)": 133.6, "r²SCAN-D4": 119.2, "LC-ωPBE-D3(BJ)": 150.9, "ωB97M-V in C-PCM": 138.5}, "energy_without_thermal_terms_by_ωB97M-V_kJ_per_mol": 88.3, "centre": "Ge2", "centre's_charge": 1.39, "centre's_neighbours": [{"atoms": "Ge2–Si5", "group": "SiH₃, which leaves", "length_ang": 5.221, "bond_order": 0, "charge": -0.11}, {"atoms": "Ge2–O1", "group": "OH", "length_ang": 1.78, "bond_order": 0.8, "charge": -0.86, "hydrogen_bonds_accepted": 1, "angle_from_the_leaving_atom": 66}, {"atoms": "Ge2–O3", "group": "OH", "length_ang": 1.801, "bond_order": 0.74, "charge": -0.84, "hydrogen_bonds_accepted": 1, "angle_from_the_leaving_atom": 135}, {"atoms": "Ge2–Si4", "group": "SiH₃", "length_ang": 2.4, "bond_order": 0.9, "charge": 0.43, "angle_from_the_leaving_atom": 52}, {"atoms": "Ge2–F6", "group": "F", "length_ang": 1.79, "bond_order": 0.6, "charge": -0.59, "hydrogen_bonds_accepted": 0, "angle_from_the_leaving_atom": 123}], "other_changing_bonds": [{"atoms": "Si5–H27", "length_ang": 1.941, "bond_order": 0.45}, {"atoms": "F7–H12", "length_ang": 1.091, "bond_order": 0.46}, {"atoms": "O11–H12", "length_ang": 1.272, "bond_order": 0.37}, {"atoms": "O11–H27", "length_ang": 1.153, "bond_order": 0.47}]}, {"point": "the products' complex", "molecules": "GeSiH₅O₂F + HF₂⁻ + SiH₄ + 3 H₂O", "free_energy_at_25_C_kJ_per_mol": {"ωB97M-V": -26.6, "PBE0-D3(BJ)": -1.9, "r²SCAN-D4": -24.2, "LC-ωPBE-D3(BJ)": -8.4, "ωB97M-V in C-PCM": -16.9}, "energy_without_thermal_terms_by_ωB97M-V_kJ_per_mol": -86.0, "centre": "Ge2", "centre's_charge": 1.34, "centre's_neighbours": [{"atoms": "Ge2–Si5", "group": "SiH₄, which leaves", "length_ang": 4.199, "bond_order": 0, "charge": 0.57}, {"atoms": "Ge2–O1", "group": "OH", "length_ang": 1.786, "bond_order": 0.8, "charge": -0.86, "hydrogen_bonds_accepted": 1}, {"atoms": "Ge2–O3", "group": "OH", "length_ang": 1.773, "bond_order": 0.84, "charge": -0.89, "hydrogen_bonds_accepted": 0}, {"atoms": "Ge2–Si4", "group": "SiH₃", "length_ang": 2.389, "bond_order": 0.93, "charge": 0.46}, {"atoms": "Ge2–F6", "group": "F", "length_ang": 1.817, "bond_order": 0.55, "charge": -0.57, "hydrogen_bonds_accepted": 1}]}], "barrier": {"at_25_C_kJ_per_mol": {"ωB97M-V": 136.7, "PBE0-D3(BJ)": 136.9, "r²SCAN-D4": 126.6, "LC-ωPBE-D3(BJ)": 155.4, "ωB97M-V in C-PCM": 142.5}, "range_over_the_methods_kJ_per_mol": 28.8, "that_range_as_percent_of_ωB97M-V's_barrier": 21, "by_ωB97M-V_it_runs": "from the separate reactants to saddle 1", "its_parts_by_ωB97M-V_kJ_per_mol": {"energy_in_a_vacuum": 16.2, "the_continuum": 55.3, "zero_point_energy": 6.3, "thermal_enthalpy": -3.0, "minus_T_times_entropy": 62.0}, "the_same_rise_by_the_structures'_B3LYP-D4_kJ_per_mol": 153.5}, "rates": [{"celsius": 25, "barrier_by_ωB97M-V_kJ_per_mol": 136.7, "log10_of_the_rate_per_second_with_1_mol_per_L_of_etchant": {"ωB97M-V": -11.2, "PBE0-D3(BJ)": -11.2, "r²SCAN-D4": -9.4, "LC-ωPBE-D3(BJ)": -14.4, "ωB97M-V in C-PCM": -12.2}, "log10_of_the_dilute_rate_constant_from_the_separate_reactants_by_ωB97M-V_L_per_mol_s": -11.2}, {"celsius": 80, "barrier_by_ωB97M-V_kJ_per_mol": 148.2, "log10_of_the_rate_per_second_with_1_mol_per_L_of_etchant": {"ωB97M-V": -9.1, "PBE0-D3(BJ)": -9.1, "r²SCAN-D4": -7.6, "LC-ωPBE-D3(BJ)": -11.8, "ωB97M-V in C-PCM": -9.9}}], "another_path": {"mechanism": "associative: the centre takes a new group, and the bond breaks afterwards", "points": ["the reactants' complex", {"point": "saddle 3", "what": "Between the two ends of its descents, Ge2–F6 forms and H26 moves from O11 to F7.", "unstable_mode_per_cm": "65i", "that_mode_mostly_changes": ["Ge2–F6"], "free_energy_at_25_C_kJ_per_mol": {"ωB97M-V": 49.4, "PBE0-D3(BJ)": 48.8, "r²SCAN-D4": 40.5, "LC-ωPBE-D3(BJ)": 51.6, "ωB97M-V in C-PCM": 48.8}, "energy_without_thermal_terms_by_ωB97M-V_kJ_per_mol": -16.5, "centre": "Ge2", "centre's_charge": 0.84, "centre's_neighbours": [{"atoms": "Ge2–Si5", "group": "SiH₃, which leaves", "length_ang": 2.406, "bond_order": 0.94, "charge": 0.41}, {"atoms": "Ge2–O1", "group": "OH", "length_ang": 1.835, "bond_order": 0.7, "charge": -0.86, "hydrogen_bonds_accepted": 1, "angle_from_the_leaving_atom": 113}, {"atoms": "Ge2–O3", "group": "OH", "length_ang": 1.857, "bond_order": 0.69, "charge": -0.81, "hydrogen_bonds_accepted": 1, "angle_from_the_leaving_atom": 105}, {"atoms": "Ge2–Si4", "group": "SiH₃", "length_ang": 2.402, "bond_order": 0.95, "charge": 0.44, "angle_from_the_leaving_atom": 122}, {"atoms": "Ge2–F6", "group": "F", "length_ang": 2.803, "bond_order": 0.07, "charge": -0.74, "hydrogen_bonds_accepted": 2, "angle_from_the_leaving_atom": 84}], "other_changing_bonds": [{"atoms": "F7–H26", "length_ang": 1.101, "bond_order": 0.45}, {"atoms": "O11–H26", "length_ang": 1.26, "bond_order": 0.38}]}, {"point": "intermediate 2", "what": "an adduct", "molecules": "GeSi₂H₈O₂F⁻ + 2 HF + 3 H₂O", "free_energy_at_25_C_kJ_per_mol": {"ωB97M-V": 29.2, "PBE0-D3(BJ)": 34.8, "r²SCAN-D4": 22.8, "LC-ωPBE-D3(BJ)": 35.9, "ωB97M-V in C-PCM": 29.3}, "energy_without_thermal_terms_by_ωB97M-V_kJ_per_mol": -36.4, "centre": "Ge2", "centre's_charge": 0.87, "centre's_neighbours": [{"atoms": "Ge2–Si5", "group": "SiH₃, which leaves", "length_ang": 2.397, "bond_order": 0.94, "charge": 0.41}, {"atoms": "Ge2–O1", "group": "OH", "length_ang": 1.853, "bond_order": 0.68, "charge": -0.83, "hydrogen_bonds_accepted": 1, "angle_from_the_leaving_atom": 119}, {"atoms": "Ge2–O3", "group": "OH", "length_ang": 1.955, "bond_order": 0.53, "charge": -0.82, "hydrogen_bonds_accepted": 1, "angle_from_the_leaving_atom": 98}, {"atoms": "Ge2–Si4", "group": "SiH₃", "length_ang": 2.391, "bond_order": 0.94, "charge": 0.43, "angle_from_the_leaving_atom": 126}, {"atoms": "Ge2–F6", "group": "F", "length_ang": 2.105, "bond_order": 0.29, "charge": -0.68, "hydrogen_bonds_accepted": 1, "angle_from_the_leaving_atom": 84}]}, {"point": "saddle 4", "what": "Between the two ends of its descents, Ge2–Si5 breaks.", "unstable_mode_per_cm": "60i", "that_mode_mostly_changes": ["Ge2–Si5"], "free_energy_at_25_C_kJ_per_mol": {"ωB97M-V": 140.2, "PBE0-D3(BJ)": 141.0, "r²SCAN-D4": 138.2, "LC-ωPBE-D3(BJ)": 159.4, "ωB97M-V in C-PCM": 138.6}, "energy_without_thermal_terms_by_ωB97M-V_kJ_per_mol": 73.9, "centre": "Ge2", "centre's_charge": 1.32, "centre's_neighbours": [{"atoms": "Ge2–Si5", "group": "SiH₃, which leaves", "length_ang": 3.545, "bond_order": 0.12, "charge": -0.26}, {"atoms": "Ge2–O1", "group": "OH", "length_ang": 1.807, "bond_order": 0.74, "charge": -0.83, "hydrogen_bonds_accepted": 1, "angle_from_the_leaving_atom": 70}, {"atoms": "Ge2–O3", "group": "OH", "length_ang": 1.795, "bond_order": 0.77, "charge": -0.84, "hydrogen_bonds_accepted": 1, "angle_from_the_leaving_atom": 93}, {"atoms": "Ge2–Si4", "group": "SiH₃", "length_ang": 2.38, "bond_order": 0.92, "charge": 0.45, "angle_from_the_leaving_atom": 73}, {"atoms": "Ge2–F6", "group": "F", "length_ang": 1.806, "bond_order": 0.57, "charge": -0.61, "hydrogen_bonds_accepted": 0, "angle_from_the_leaving_atom": 163}]}, "intermediate 1", "saddle 2", "the products' complex"], "barrier_at_25_C_kJ_per_mol": {"ωB97M-V": 140.2, "PBE0-D3(BJ)": 141.0, "r²SCAN-D4": 138.2, "LC-ωPBE-D3(BJ)": 159.4, "ωB97M-V in C-PCM": 140.1}}, "other_minima": [{"point": "intermediate 3", "what": "an adduct", "molecules": "GeSi₂H₉O₂F + HF₂⁻ + 3 H₂O", "free_energy_at_25_C_kJ_per_mol": {"ωB97M-V": 12.6, "PBE0-D3(BJ)": 22.5, "r²SCAN-D4": 14.9, "LC-ωPBE-D3(BJ)": 22.0, "ωB97M-V in C-PCM": 14.5}, "energy_without_thermal_terms_by_ωB97M-V_kJ_per_mol": -53.6, "centre": "Ge2", "centre's_charge": 0.89, "centre's_neighbours": [{"atoms": "Ge2–Si5", "group": "SiH₃, which leaves", "length_ang": 2.398, "bond_order": 0.94, "charge": 0.43}, {"atoms": "Ge2–O1", "group": "OH₂", "length_ang": 2.364, "bond_order": 0.22, "charge": -0.77, "hydrogen_bonds_accepted": 0, "angle_from_the_leaving_atom": 82}, {"atoms": "Ge2–O3", "group": "OH", "length_ang": 1.835, "bond_order": 0.71, "charge": -0.84, "hydrogen_bonds_accepted": 1, "angle_from_the_leaving_atom": 113}, {"atoms": "Ge2–Si4", "group": "SiH₃", "length_ang": 2.401, "bond_order": 0.94, "charge": 0.42, "angle_from_the_leaving_atom": 130}, {"atoms": "Ge2–F6", "group": "F", "length_ang": 1.881, "bond_order": 0.49, "charge": -0.65, "hydrogen_bonds_accepted": 0, "angle_from_the_leaving_atom": 98}]}], "net_reaction": {"about": "That bond's reaction with the neutral reagent, between separate molecules in the continuum with no explicit water, each at 1 mol/L but for water, which is pure. Against eight measured equilibria, ωB97M-V's net reactions are 28 kJ/mol (109%) too favourable for the four in which HF replaces a borate's OH, and 6 (47%) off on average for the rest. Against the NBS tables (Wagman et al., J. Phys. Chem. Ref. Data 11, Suppl. 2, 1982), ωB97M-V in SMD hydrates a lone HF 14 kJ/mol (43%) too weakly, and a water 4 kJ/mol (16%) too strongly, which by itself makes the side with HF too high.", "smiles": "F + [OH][Ge]([OH])([SiH3])[SiH3] >> [OH][Ge]([OH])([F])[SiH3] + [SiH4]", "free_energy_at_25_C_kJ_per_mol": {"ωB97M-V": -73.9, "PBE0-D3(BJ)": -56.6, "r²SCAN-D4": -72.8, "LC-ωPBE-D3(BJ)": -64.5, "CCSD(T)": -65.0, "ωB97M-V in C-PCM": -73.4}, "energy_without_thermal_terms_by_ωB97M-V_kJ_per_mol": -66.2}, "other_saddles_or_held_points": {"about": "These are the structures' own B3LYP-D4 energies, with no thermal terms, above the reactants' complex. None is on the paths above.", "list": [{"between": ["intermediate 3", "intermediate 2"], "is_a_saddle": true, "energy_kJ_per_mol": 25.8, "changing_bonds_ang": ["Ge–O 2.03", "O–H 1.18", "F–H 1.17"]}, {"between": ["an adduct", "a side reaction's product"], "is_a_saddle": true, "energy_kJ_per_mol": 50.0, "changing_bonds_ang": ["Ge–O 2.21", "Ge–O 2.05", "F–H 1.16", "O–H 1.19"]}, {"between": ["the reactants' complex", "intermediate 3"], "is_a_saddle": true, "energy_kJ_per_mol": 54.9, "changing_bonds_ang": ["O–H 1.18", "Ge–F 2.74", "F–H 1.31", "O–H 1.24", "O–H 1.08"]}, {"between": ["the reactants' complex", "an adduct"], "is_a_saddle": false, "energy_kJ_per_mol": 56.4, "changing_bonds_ang": ["Ge–O 3.46"]}, {"between": ["the reactants' complex", "a side reaction's product"], "is_a_saddle": true, "energy_kJ_per_mol": 58.5, "changing_bonds_ang": ["O–Ge 1.92", "O–H 1.22", "Ge–O 2.73", "O–H 1.19"]}, {"between": ["the products' complex", "a side reaction's product"], "is_a_saddle": true, "energy_kJ_per_mol": 70.6, "changing_bonds_ang": ["Ge–F 2.35", "Si–F 2.28"]}, {"between": ["intermediate 1", "an intermediate with the bond broken and a new group on the centre"], "is_a_saddle": true, "energy_kJ_per_mol": 159.9, "changing_bonds_ang": ["Ge–O 2.41"]}, {"between": ["the products' complex", "an intermediate with the bond broken and a new group on the centre"], "is_a_saddle": true, "energy_kJ_per_mol": 160.6, "changing_bonds_ang": ["Si–H 1.96", "O–H 1.15"]}, {"between": ["intermediate 3", "intermediate 1"], "is_a_saddle": true, "energy_kJ_per_mol": 162.3, "changing_bonds_ang": ["Ge–Si 3.65", "O–H 1.41", "F–H 1.01"]}, {"between": ["intermediate 1", "a side reaction's product"], "is_a_saddle": true, "energy_kJ_per_mol": 165.6, "changing_bonds_ang": ["Ge–Si 3.50", "O–H 1.41", "F–H 1.01"]}]}, "starts_in_the_search": 7979, "series": ["Ge–SiH₃, with OH or SiH₃ on the centre, in which what changes is the number of SiH₃ groups on the centre", "Ge(SiH₃)–SiH₃, with H or OH on the centre, in which what changes is the number of OH groups on the centre", "Ge(SiH₃)–SiH₃, with OH or F on the centre, in which what changes is the number of F groups on the centre", "M(OH)₂ with two M′H₃ groups, one of which leaves, in which what changes is the elements M and M′", "Ge(SiH₃)(OH)₂–SiH₃ with each etchant"], "structures_ang": {"the separate cluster": ["O -0.869 -1.745 0.795", "Ge -0.064 -0.153 0.389", "O 0.074 0.758 1.970", "Si 2.197 -0.765 -0.128", "Si -1.464 1.079 -1.136", "H -1.830 -1.659 0.901", "H -0.764 1.171 2.234", "H 2.761 -1.532 1.010", "H 2.994 0.466 -0.354", "H 2.204 -1.599 -1.355", "H -0.835 2.392 -1.423", "H -1.609 0.303 -2.392", "H -2.795 1.282 -0.510"], "the reactants' complex": ["O 0.105 -1.070 -0.642", "Ge 0.263 -0.880 1.170", "O 0.512 0.900 1.490", "Si -1.879 -1.572 2.020", "Si 2.323 -1.894 1.885", "F 1.851 0.343 -2.107", "F 0.527 2.018 -2.939", "F -1.521 2.473 0.601", "O 2.814 1.640 0.117", "O -2.317 -0.638 -1.705", "O -1.823 1.986 -1.704", "H 0.802 -0.590 -1.154", "H -0.249 1.453 1.200", "H -2.901 -0.568 1.634", "H -2.229 -2.898 1.455", "H -1.798 -1.664 3.499", "H 3.381 -1.607 0.885", "H 2.712 -1.349 3.209", "H 2.121 -3.361 1.990", "H 1.164 1.216 -2.553", "H -1.652 2.261 -0.434", "H 2.589 1.177 -0.717", "H 2.022 1.472 0.674", "H -2.370 -1.047 -2.582", "H -1.413 -0.869 -1.358", "H -2.081 1.022 -1.763", "H -0.951 2.044 -2.170"], "saddle 1": ["O -1.036 0.551 -0.340", "Ge -0.558 -1.178 -0.584", "O 1.206 -1.377 -0.658", "Si -1.743 -2.483 -2.190", "Si -0.702 0.820 -3.621", "F -0.973 -1.746 1.088", "F 2.456 2.114 1.007", "F 2.728 -0.145 1.194", "O 0.935 -1.078 3.035", "O -0.382 1.191 3.617", "O -0.048 2.224 1.322", "H -1.041 0.902 -1.285", "H 1.722 -0.878 0.021", "H -0.937 -2.504 -3.428", "H -1.906 -3.853 -1.641", "H -3.055 -1.830 -2.385", "H -1.729 0.381 -4.656", "H 0.527 0.206 -4.281", "H -0.507 2.248 -4.117", "H 2.618 0.990 1.100", "H 0.134 0.343 3.510", "H 1.646 -0.762 2.435", "H 0.267 -1.450 2.427", "H 0.064 1.687 4.321", "H -0.202 1.844 2.277", "H 0.955 2.240 1.177", "H -0.436 1.544 0.655"], "intermediate 1": ["O -1.135 1.106 -0.055", "Ge 0.121 1.392 1.180", "O 1.725 0.971 0.495", "Si -0.430 0.459 3.316", "Si -0.855 1.795 -3.287", "F 0.233 3.180 1.243", "F 1.549 -2.788 1.383", "F 2.597 -0.905 2.169", "O 1.301 -0.434 -1.822", "O -2.079 -1.436 0.038", "O 0.193 -2.409 -0.670", "H 0.641 -1.617 -1.178", "H 2.176 0.322 1.090", "H -1.731 1.041 3.717", "H -0.524 -1.004 3.132", "H 0.646 0.835 4.258", "H -1.484 1.018 -4.436", "H -1.906 2.892 -3.180", "H 0.174 2.574 -4.097", "H -0.874 1.269 -1.018", "H 2.105 -1.800 1.806", "H 0.595 0.144 -2.217", "H 1.577 0.086 -1.026", "H -2.776 -1.572 -0.622", "H -1.845 -0.472 -0.012", "H 0.741 -2.572 0.182", "H -0.737 -2.077 -0.389"], "saddle 2": ["O 0.015 1.140 1.343", "Ge -1.367 0.080 1.711", "O -0.642 -1.223 2.721", "Si -2.821 -0.546 -0.094", "Si -1.043 1.434 -3.322", "F -2.237 1.065 2.926", "F 1.130 -1.862 -1.003", "F 3.529 1.172 -0.232", "O 1.785 -2.138 1.625", "O 2.634 0.418 1.885", "O 0.899 0.487 -1.110", "H 1.022 -0.779 -1.073", "H -1.273 -1.929 2.940", "H -3.978 -1.244 0.510", "H -2.041 -1.434 -0.979", "H -3.223 0.707 -0.768", "H -1.955 2.601 -2.993", "H -0.534 1.885 -4.678", "H -2.083 0.422 -3.766", "H 0.321 0.982 0.405", "H 3.166 0.845 0.672", "H 0.926 -1.926 2.053", "H 1.575 -2.133 0.665", "H 1.722 0.791 1.896", "H 2.459 -0.561 1.811", "H 1.789 0.884 -1.178", "H 0.226 0.861 -1.968"], "the products' complex": ["O -1.073 1.453 1.228", "Ge 0.351 1.405 0.151", "O 1.738 0.639 0.948", "Si 0.801 3.477 -0.950", "Si 2.422 -0.984 -2.612", "F -0.150 0.188 -1.101", "F -2.748 -1.856 1.573", "F -1.393 -0.593 2.924", "O 0.929 -1.701 2.019", "O -3.471 0.413 0.067", "O -0.665 -2.429 -0.183", "H -1.113 0.714 1.889", "H 1.496 -0.239 1.363", "H -0.444 3.871 -1.645", "H 1.178 4.458 0.092", "H 1.907 3.234 -1.901", "H 3.613 -1.485 -3.347", "H 2.283 -1.745 -1.349", "H 2.611 0.457 -2.321", "H -2.112 -1.259 2.248", "H 0.163 -1.337 2.514", "H 0.500 -2.096 1.225", "H 1.221 -1.179 -3.458", "H -2.684 0.911 0.369", "H -3.360 -0.449 0.511", "H -0.528 -1.562 -0.610", "H -1.473 -2.306 0.356"], "saddle 3": ["O 0.071 -1.408 0.537", "Ge -0.643 -0.558 -0.926", "O 0.644 -1.025 -2.181", "Si -2.655 -1.691 -1.585", "Si -0.533 1.842 -0.785", "F -2.009 -0.328 1.511", "F 2.941 0.095 -1.273", "F 0.900 -3.339 -2.880", "O -0.836 1.452 2.886", "O 1.847 1.679 2.545", "O 2.462 -0.408 0.982", "H 1.558 -0.842 0.897", "H 1.521 -0.629 -1.958", "H -2.826 -2.891 -0.730", "H -3.807 -0.773 -1.409", "H -2.563 -2.100 -3.010", "H -1.767 2.375 -0.162", "H 0.659 2.266 -0.015", "H -0.427 2.357 -2.175", "H -0.613 -1.175 1.221", "H 0.799 -2.382 -2.580", "H -1.287 2.292 2.712", "H -1.326 0.763 2.329", "H 0.859 1.612 2.647", "H 1.991 2.511 2.070", "H 2.747 -0.102 -0.207", "H 2.294 0.406 1.538"], "intermediate 2": ["O 0.163 -1.405 0.544", "Ge -0.805 -0.466 -0.727", "O 0.466 -1.032 -2.100", "Si -2.709 -1.663 -1.537", "Si -0.462 1.899 -0.909", "F -2.020 0.042 0.915", "F 2.853 0.305 -1.449", "F 0.824 -3.360 -2.441", "O -0.749 0.967 3.015", "O 1.842 1.687 2.524", "O 2.549 -0.297 0.831", "H 1.673 -0.780 0.780", "H 1.332 -0.588 -1.992", "H -3.085 -2.696 -0.539", "H -3.843 -0.719 -1.705", "H -2.440 -2.325 -2.840", "H -1.792 2.552 -1.022", "H 0.227 2.422 0.295", "H 0.337 2.247 -2.112", "H -0.314 -1.355 1.388", "H 0.674 -2.329 -2.281", "H -1.279 1.687 3.387", "H -1.258 0.649 2.222", "H 0.889 1.466 2.689", "H 1.819 2.535 2.056", "H 2.748 0.077 -0.419", "H 2.360 0.479 1.426"], "saddle 4": ["O -1.795 0.357 0.627", "Ge -1.114 -1.207 0.033", "O 0.662 -1.283 0.285", "Si -1.831 -2.231 -1.993", "Si -0.856 1.251 -2.509", "F -1.693 -2.191 1.432", "F 3.336 1.360 0.088", "F -1.462 0.577 4.856", "O 2.342 -0.174 -1.476", "O 1.875 0.306 2.163", "O -0.538 1.428 2.780", "H -1.698 0.952 -0.156", "H 1.003 -0.759 1.054", "H -3.100 -1.580 -2.379", "H -0.765 -2.027 -2.996", "H -2.041 -3.680 -1.742", "H -0.843 2.774 -2.561", "H -1.603 1.009 -3.813", "H 0.552 1.048 -3.077", "H 2.919 0.728 -0.616", "H 2.435 -0.117 2.832", "H 1.764 0.301 -2.108", "H 1.705 -0.675 -0.894", "H 2.487 0.758 1.541", "H 0.379 1.089 2.637", "H -1.072 0.919 3.984", "H -1.046 1.068 2.008"], "intermediate 3": ["O 0.756 -0.661 -0.687", "Ge -1.166 -1.509 0.396", "O 0.112 -2.211 1.511", "Si -1.759 0.757 0.921", "Si -1.370 -2.705 -1.674", "F -2.579 -2.339 1.318", "F 0.465 3.507 -1.561", "F 1.942 3.363 0.174", "O 1.247 -0.238 3.114", "O 2.448 0.873 0.845", "O -0.120 1.114 -2.546", "H 0.056 2.021 -2.191", "H -0.303 -2.881 2.078", "H -0.569 1.636 0.956", "H -2.700 1.239 -0.123", "H -2.444 0.776 2.238", "H -0.247 -3.672 -1.770", "H -2.660 -3.437 -1.719", "H -1.304 -1.755 -2.811", "H 1.378 -0.149 -0.111", "H 1.196 3.441 -0.697", "H 1.722 0.245 2.404", "H 0.825 -0.978 2.624", "H 2.292 1.821 0.598", "H 3.393 0.714 0.702", "H 0.474 -0.018 -1.390", "H -1.085 1.045 -2.601"]}, "run_times": ["search by a learned potential (OrbMol-v2) plus a model of solvation (27 atoms): 660 s on 32 vCPUs (AMD EPYC).", "convergence of saddles, with the descents to their ends, by B3LYP-D4 in C-PCM water, in PySCF, 18 runs (27 atoms): 88 to 1,304 s each on 8 vCPUs (AMD EPYC).", "relaxation of the lowest candidates by B3LYP-D4 in C-PCM water, in PySCF, 5 runs (27 atoms): 203 to 670 s each on 8 vCPUs (AMD EPYC).", "vibrations by B3LYP-D4 in C-PCM water, in PySCF, 9 runs (27 atoms): 598 to 840 s each on 32 vCPUs (AMD EPYC, Intel Xeon).", "def2-TZVPD single points in PySCF, in four functionals in SMD water, and in ωB97M-V also in C-PCM and a vacuum, 16 runs (2 to 27 atoms): 11 to 1,286 s each on 4 vCPUs (AMD EPYC).", "search by a learned potential (OrbMol-v2) plus a model of solvation, 2 runs (13 to 14 atoms): 35 to 416 s each on 16 vCPUs (AMD EPYC).", "relaxation of the lowest candidates by B3LYP-D4 in C-PCM water, in PySCF, 5 runs (2 to 14 atoms): 12 to 128 s each on 4 vCPUs (AMD EPYC, Intel Xeon).", "vibrations by B3LYP-D4 in C-PCM water, in PySCF (13 atoms): 110 s on 16 vCPUs (Intel Xeon).", "vibrations by B3LYP-D4 in C-PCM water, in PySCF, 4 runs (2 to 14 atoms): 7 to 177 s each on 4 vCPUs (AMD EPYC).", "search by a learned potential (OrbMol-v2) plus a model of solvation, 3 runs (2 to 10 atoms): 11 to 65 s each on 4 vCPUs (AMD EPYC)."]}